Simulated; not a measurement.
{"formula": "LiGdTe2", "space_group": "R-3m", "property": "electric field gradients and quadrupole couplings", "method": {"name": "r²SCAN+rVV10", "program": "dft", "known_error": "In our tests on 74 crystals, none a known magnet or with a U, 83 quadrupole couplings lay typically 10% from the measured ones, but small ones can be far off, and in four salts with nearly degenerate d orbitals Fe's Mössbauer splittings were mostly 1.6 to 3 times too large."}, "notes": ["The gradients are for atoms at rest. Vzz is the tensor's principal value of largest size. A coupling is the size of eQVzz/h, for the isotope's tabulated quadrupole moment Q (Stone, IAEA, INDC(NDS)-0833, 2021).", "Spin–orbit coupling is left out, which can move the gradients at and beside Gd and Te. In our tests it moved some heavy elements' by next to nothing, and Bi's in Bi₂Se₃ by over half.", "The gradient at Gd is less sure than the known error says: in our tests on three metals, Gd's was 0.4 to 1.6 times the measured one.", "The gradients are those of the magnetic state, whose order, uneven filling of the orbitals or slight distortion can give a site a gradient or an asymmetry that the structure's symmetry forbids. Where it makes a site's atoms differ, the largest is given. An NQR line leaves out the hyperfine field of that order, which would split it.", "The remaining notes are on the crystal's structure and ground state.", "The gap in r²SCAN+rVV10 is typically 20 to 30% too narrow, by our tests.", "With spin–orbit coupling a gap in r²SCAN+rVV10 is usually too narrow, so it needn't be nearer the real one than the gap without.", "r²SCAN+rVV10 can choose the wrong magnetic order, or give one to a crystal that really has none."], "structure": {"cell": {"a": 4.359, "c": 21.055}, "sites": [["Li", "3a", 0, 0, 0], ["Gd", "3b", 0, 0, 0.5], ["Te", "6c", 0, 0, 0.2524]], "relaxed_in": "r²SCAN+rVV10", "starting_structure": "a calculated one, made by putting other elements into a structure from the Materials Project or the Crystallography Open Database and relaxing it with the learned potential PET-OMat"}, "values": {"sites": {"Li": {"Vzz_1e21_V_per_m2": 0.008, "asymmetry": 0.01, "Vzz_axis": "along c", "isotope": "7Li", "quadrupole_coupling_size_MHz": 0.0074, "highest_NQR_line_MHz": 0.0037}, "Gd": {"Vzz_1e21_V_per_m2": -0.38, "asymmetry": 0.17, "isotope": "155Gd", "quadrupole_coupling_size_MHz": 11.7, "highest_NQR_line_MHz": 5.89}, "Te": {"Vzz_1e21_V_per_m2": -0.31, "asymmetry": 0.06}}}, "ground_state": {"method": "r²SCAN+rVV10", "program": "dft", "energy_above_hull_meV_per_atom": 0, "magnetic_order": "antiferromagnetic"}, "run_times": {"this_property": ["r²SCAN+rVV10 single point with electric field gradients (8 atoms, 196 k-points, spin-polarised): 20 s on 16 vCPUs (AMD EPYC)."]}}